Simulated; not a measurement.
{"formula": "RhPd2Cu", "space_group": "R3m", "property": "plasma frequency and Fermi velocity", "method": {"name": "r²SCAN", "program": "The DFT code and BoltzTraP2 26.3.1", "known_error": "In our tests on 28 metals, its plasma frequencies missed the measured ones by 13% in the median and were mostly too high, most of all in the magnets Fe and FeSn, at 1.7 and 2.6 times the measured."}, "notes": ["BoltzTraP2 interpolated the bands from 1064 irreducible k-points. The sums over the Fermi surface are at 300 K, without spin–orbit coupling. The plasma frequency is Drude's, unscreened. All electrons are taken to have one mean free path λ, which isn't calculated. Correlations that make electrons heavier are left out.", "These are the figures of the magnetic order that is given, and can change much with that order.", "The remaining notes are on the crystal's structure and ground state.", "r²SCAN can give a metal moments that are too large, or that the real one lacks, and can choose the wrong order."], "caution": "The crystal's structure or ground state is in some doubt; see the notes after the results.", "values": {"plasma_frequency_eV": 6.16, "rms_fermi_velocity_1e5_m_per_s": 4.34, "resistivity_times_mean_free_path_1e-16_ohm_m2": 6.94, "lowest_plasma_frequency_eV": 5.42, "highest_plasma_frequency_eV": 6.5, "resistivity_times_mean_free_path_along_best_axis_1e-16_ohm_m2": 6.07, "resistivity_times_mean_free_path_along_worst_axis_1e-16_ohm_m2": 9.73, "spin_polarisation_of_current_percent": 5}, "structure": {"cell": {"a": 2.719, "c": 26.161}, "sites": [["Rh", "3a", 0, 0, 0], ["Pd", "3a", 0, 0, 0.2467], ["Pd", "3a", 0, 0, 0.4197], ["Cu", "3a", 0, 0, 0.833]], "relaxed_in": "r²SCAN", "starting_structure": "a calculated one from the Alexandria database"}, "ground_state": {"method": "r²SCAN", "program": "dft", "energy_above_hull_meV_per_atom": 92, "magnetic_order": "ferromagnetic", "kind_of_order_is_decided_in_this_method": false}, "notes_on_the_results": {"notes": ["The plasma frequency is 6.50 eV in the ab plane and 5.42 along c, with a root mean square of 6.16.", "The resistivity times λ is 6.07 × 10⁻¹⁶ Ω m² in the ab plane and 9.73 along c, with a harmonic mean of 6.94.", "The mean plasma frequency is 4.46 eV for the majority spin and 4.25 eV for the minority spin, which add in squares. In these sums the two spins have 0.44 and 0.63 states per eV and atom, with root-mean-square velocities of 4.91 and 3.90 × 10⁵ m/s. With one relaxation time, the current's spin polarisation is 5%, in favour of the majority spin.", "The remaining notes are on the crystal's structure and ground state.", "The magnetic order is undecided, since the lowest states are too close to rank with confidence.", "The ground state leaves out spin–orbit coupling, which is strong on Rh, and can change or remove the moments, and with them the order and any gap."]}, "run_times": {"this_property": ["r²SCAN single point with band energies, 6 runs (4 atoms, 5,400 k-points, spin-polarised): from 17 s (bands at 160 k-points) to 26 s (bands at 338 k-points) on 16 vCPUs (AMD EPYC), summing to 2.1 min.", "BoltzTraP2, band interpolation and Boltzmann transport, 3 runs (4 atoms, 18 bands): from 32 s (1,064 irreducible k-points) to 36 s (160 irreducible k-points) on 4 vCPUs, summing to 1.7 min.", "Together these used 40 vCPU-minutes."]}}